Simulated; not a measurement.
{"material": "amorphous SiO₂/largely crystalline HfO₂ with an oxide layer of Tl, at 3.6×10¹⁴ cations/cm²", "family": "thinner and thicker dipole layers between amorphous silica and largely crystalline hafnia", "design": {"dopant": "Tl", "codopant": null, "share": 50, "cations": 4}, "added_cations_1e14_per_cm2": {"Tl": 3.63}, "method": "Learned potentials made this structure. NEP89 quenched the two films, and PET-MAD relaxed them, and then, with every mass set to 25 u, melted the middle of the stack at 5000 K, held it at 3200 K for 4.5 ps, cooled it to 1400 K in 9 ps and then to 100 K, and relaxed it. r²SCAN at 500 eV (PAW, Γ point, dipole correction) then relaxed it for up to 12 steps, towards 0.12 eV/Å. Atoms tagged 0 stayed where the potentials put them, and those tagged 2 moved as one body. The undoped stacks' and crystalline oxides' values were calculated beforehand in the DFT code, with the same PAW files. A threshold shift is the vacuum step of a blank, which is the same stack with a layer of HfO₂, less this stack's. The blank's layer has as many cations as this one. What HSE06 adds to the blank is taken from a blank with eight. No cell was tested for whether bonds still join the silica to the hafnia.", "check_against_measurements": "At this dose the method failed its check. With La, Al and Y, mean shifts from the blank were 0.165 V off, where predicting no shift gives 0.166, though the three came out in the measured order. From the stack with no layer, which wasn't the check's zero, they were 0.05 V off. The measured values were interpolated or scaled from other doses, and the other elements and quantities are unchecked at this one. No measured shift was compared for Tl.", "limits": "There is no silicon channel, gate metal or fixed charge, and the layer was put at the interface by hand. The potentials have no explicit long-range electrostatics. PET-MAD's energies favour large dipoles more than r²SCAN's do, so it probably exaggerates differences between layers. The slab's free faces can set its gap. The melt's height is fixed by an assumed volume for each oxide, which the added thickness mostly repeats.", "note": "This is one small glass. Its step scatters from glass to glass by 0.6 to 1.2 V, depending on the layer, so only the mean of many is a prediction. A state's shares are as the DFT code divides it among the atoms, and another division would give other shares.", "zero_of_the_shifts": "The blank only adds HfO₂ to HfO₂, which should shift nothing, yet its vacuum step lies 0.21 ± 0.05 V from that of the stack with no layer, for an unknown cause. So the zero of these shifts is unsure by about that much, and those from the blank were mostly more negative than the measured ones.", "threshold_shift_of_all_cells_V": {"mean": -0.675, "standard_error": 0.078, "cells": 127, "mean_from_the_stack_with_no_layer": -0.463}, "r2SCAN": {"vacuum_step_hafnia_less_silica_eV": -1.534, "slab_gap_eV": 3.226, "highest_filled_state_shares": {"Si": 0.05, "O": 0.73, "Hf": 0.0, "Tl": 0.22}, "lowest_empty_state_shares": {"Si": 0.0, "O": 0.39, "Hf": 0.6, "Tl": 0.0}, "threshold_shift_V": 0.353, "largest_force_left_eV_per_angstrom": 0.069, "dopants": {"Tl": {"effective_coordination_number": 5.33, "oxygen_bond_angstrom": 2.8, "share_of_its_oxygens_on_Si": 0.86, "share_of_its_oxygens_on_Hf": 0.41}}, "Si_O_Si_bridges": 41, "oxygens_on_one_Si": 14, "O_O_bonds": 0}, "structure_from_the_learned_potentials": {"cell_angstrom": [10.5, 10.5, 28.0], "elements": "Si Si O O O Si O Si Si O O Si O O Si O O O O O O Si O O Si Si Si Si O O O Si O O O O Si O Si O O O O O Si O O O Si O O Si O Si O O Si O O O Si O Si O O O O O Si O Si O O O O Hf O Hf O Hf O O Hf O Hf Hf O O Hf O O O Hf O Hf O Hf O O O Hf O Hf O Hf Hf O Hf O O O O O O O O O O O O Hf O O O O Hf Hf O O Hf O O O Hf Hf Hf O Hf O O Hf O O O Tl Tl Tl Tl O O", "tags": "011011000100011110110110101111011001110111111100100100111010000011000100212111112222122221121212211111221112212111212121221212121222212221112211111111", "positions_angstrom": [[5.265, 9.789, 6.312], [7.625, 5.678, 9.303], [10.341, 6.283, 14.305], [4.364, 3.748, 6.717], [8.582, 5.055, 10.449], [9.928, 1.848, 14.457], [2.082, 4.79, 7.368], [4.171, 7.804, 8.326], [0.012, 1.104, 7.039], [2.739, 9.632, 12.294], [4.382, 6.175, 8.045], [0.307, 8.926, 6.048], [2.952, 1.602, 7.522], [8.728, 1.678, 18.087], [8.339, 8.816, 11.278], [9.28, 1.91, 12.954], [9.32, 3.1, 15.278], [5.263, 8.869, 7.69], [9.332, 2.406, 10.404], [8.674, 10.418, 11.371], [6.665, 4.502, 8.838], [2.254, 8.72, 13.574], [1.713, 2.896, 9.27], [0.81, 10.486, 6.151], [9.643, 1.252, 11.52], [8.231, 9.89, 6.285], [9.872, 7.78, 13.805], [5.631, 7.533, 10.81], [9.208, 0.516, 15.078], [0.68, 0.748, 11.562], [0.596, 0.721, 8.538], [0.945, 5.79, 15.451], [1.034, 1.975, 14.403], [3.448, 6.298, 5.677], [4.139, 8.991, 5.386], [6.655, 8.732, 11.362], [2.283, 0.554, 11.653], [5.812, 3.847, 11.29], [2.056, 1.378, 8.856], [0.666, 8.548, 13.277], [9.091, 8.281, 9.927], [9.178, 8.405, 15.125], [6.652, 6.795, 9.875], [7.27, 4.127, 17.124], [9.862, 4.008, 10.373], [3.097, 1.64, 12.512], [1.498, 8.148, 5.257], [10.365, 4.466, 8.844], [9.122, 9.726, 16.048], [6.758, 9.815, 5.626], [2.825, 8.132, 7.467], [5.361, 3.826, 9.599], [8.307, 6.558, 8.137], [2.994, 7.885, 5.86], [4.37, 8.097, 9.923], [2.794, 0.591, 10.075], [4.946, 4.857, 12.314], [8.932, 0.849, 6.676], [8.826, 7.889, 12.548], [9.318, 9.075, 5.359], [3.603, 5.219, 6.937], [0.397, 2.699, 6.929], [4.455, 2.186, 7.324], [5.073, 0.924, 6.487], [3.913, 4.374, 9.675], [0.308, 4.263, 11.606], [5.297, 2.321, 8.723], [10.45, 8.149, 7.466], [1.056, 3.74, 8.038], [3.091, 7.351, 13.527], [9.045, 8.014, 8.296], [8.076, 9.159, 7.718], [2.089, 5.738, 22.683], [2.413, 9.486, 14.991], [9.085, 5.738, 22.68], [0.18, 6.146, 18.637], [5.913, 1.522, 17.806], [3.865, 5.818, 18.594], [8.825, 6.828, 18.259], [7.405, 0.335, 18.591], [9.078, 2.929, 22.739], [2.084, 0.488, 22.689], [0.336, 1.78, 22.317], [0.34, 0.526, 20.734], [9.418, 3.382, 17.255], [9.091, 9.617, 21.22], [9.09, 0.489, 22.691], [0.335, 3.252, 20.931], [3.837, 7.028, 22.316], [5.615, 9.78, 19.066], [5.925, 6.936, 18.394], [5.586, 8.178, 22.743], [7.376, 5.556, 18.574], [5.582, 0.488, 22.676], [4.006, 6.174, 14.872], [7.344, 0.521, 20.733], [2.088, 4.366, 21.212], [9.18, 4.431, 19.083], [2.074, 5.065, 19.036], [1.046, 7.798, 18.326], [5.174, 3.296, 17.03], [3.618, 7.723, 17.903], [9.082, 4.363, 21.214], [7.323, 5.774, 20.733], [2.105, 8.832, 16.991], [4.008, 0.752, 18.566], [0.563, 2.362, 17.753], [5.58, 4.368, 21.216], [2.089, 2.93, 22.74], [5.436, 4.468, 19.05], [2.087, 8.18, 22.742], [7.656, 9.662, 16.871], [1.913, 7.013, 15.918], [4.23, 2.674, 15.261], [7.341, 8.498, 20.931], [3.618, 2.551, 18.028], [5.582, 5.736, 22.694], [0.133, 5.182, 16.748], [3.825, 0.519, 20.728], [2.059, 4.782, 14.832], [5.588, 9.61, 21.212], [5.579, 2.928, 22.74], [5.048, 6.426, 11.804], [3.838, 8.495, 20.923], [9.116, 9.891, 19.197], [3.832, 1.779, 22.309], [2.725, 3.003, 13.986], [3.834, 3.242, 20.915], [2.086, 10.311, 18.76], [7.336, 7.028, 22.318], [0.34, 8.498, 20.921], [0.341, 5.776, 20.728], [7.329, 3.248, 20.921], [0.168, 0.637, 18.565], [0.34, 7.032, 22.311], [2.088, 9.616, 21.214], [3.841, 5.772, 20.732], [5.426, 8.469, 17.283], [0.037, 9.87, 16.914], [5.153, 7.643, 15.533], [7.332, 1.782, 22.312], [9.092, 8.178, 22.743], [3.431, 4.352, 12.581], [3.998, 10.016, 16.97], [4.764, 0.119, 14.575], [8.354, 4.625, 13.255], [5.635, 0.879, 11.11], [2.092, 5.784, 10.785], [5.412, 5.097, 13.879], [4.242, 5.148, 16.704]]}, "structure_after_r2SCAN": {"cell_angstrom": [10.5, 10.5, 28.0], "elements": "Si Si O O O Si O Si Si O O Si O O Si O O O O O O Si O O Si Si Si Si O O O Si O O O O Si O Si O O O O O Si O O O Si O O Si O Si O O Si O O O Si O Si O O O O O Si O Si O O O O Hf O Hf O Hf O O Hf O Hf Hf O O Hf O O O Hf O Hf O Hf O O O Hf O Hf O Hf Hf O Hf O O O O O O O O O O O O Hf O O O O Hf Hf O O Hf O O O Hf Hf Hf O Hf O O Hf O O O Tl Tl Tl Tl O O", "tags": "011011000100011110110110101111011001110111111100100100111010000011000100212111112222122221121212211111221112212111212121221212121222212221112211111111", "positions_angstrom": [[5.265, 9.789, 6.312], [7.621, 5.684, 9.302], [10.23, 6.374, 14.176], [4.364, 3.748, 6.717], [8.586, 5.08, 10.449], [9.767, 1.932, 14.34], [2.082, 4.79, 7.368], [4.171, 7.804, 8.326], [0.012, 1.104, 7.039], [2.645, 9.665, 12.21], [4.382, 6.175, 8.045], [0.307, 8.926, 6.048], [2.952, 1.602, 7.522], [8.576, 1.865, 17.949], [8.269, 8.874, 11.211], [9.157, 1.994, 12.828], [9.131, 3.178, 15.15], [5.263, 8.869, 7.69], [9.287, 2.434, 10.298], [8.593, 10.474, 11.28], [6.665, 4.502, 8.838], [2.108, 8.785, 13.48], [1.721, 2.898, 9.265], [0.81, 10.486, 6.151], [9.57, 1.297, 11.428], [8.231, 9.89, 6.285], [9.743, 7.872, 13.729], [5.602, 7.552, 10.791], [9.037, 0.589, 14.916], [0.601, 0.781, 11.492], [0.596, 0.721, 8.538], [0.83, 5.92, 15.332], [0.871, 2.059, 14.338], [3.448, 6.298, 5.677], [4.139, 8.991, 5.386], [6.589, 8.799, 11.274], [2.2, 0.597, 11.609], [5.79, 3.867, 11.288], [2.056, 1.378, 8.856], [0.509, 8.685, 13.205], [9.072, 8.297, 9.917], [9.04, 8.472, 15.055], [6.636, 6.784, 9.893], [7.12, 4.324, 16.962], [9.852, 4.015, 10.36], [2.974, 1.695, 12.488], [1.498, 8.148, 5.257], [10.365, 4.466, 8.844], [8.967, 9.829, 15.923], [6.758, 9.815, 5.626], [2.825, 8.132, 7.467], [5.358, 3.833, 9.594], [8.307, 6.558, 8.137], [2.994, 7.885, 5.86], [4.334, 8.099, 9.916], [2.796, 0.607, 10.068], [4.915, 4.883, 12.285], [8.932, 0.849, 6.676], [8.688, 7.953, 12.495], [9.318, 9.075, 5.359], [3.603, 5.219, 6.937], [0.397, 2.699, 6.929], [4.455, 2.186, 7.324], [5.073, 0.924, 6.487], [3.917, 4.396, 9.667], [0.304, 4.216, 11.597], [5.297, 2.321, 8.723], [10.45, 8.149, 7.466], [1.056, 3.74, 8.038], [2.877, 7.379, 13.406], [9.045, 8.014, 8.296], [8.076, 9.159, 7.718], [1.927, 5.977, 22.507], [2.3, 9.579, 14.868], [8.922, 5.976, 22.504], [0.027, 6.343, 18.466], [5.769, 1.7, 17.608], [3.701, 6.021, 18.423], [8.684, 7.026, 18.074], [7.247, 0.516, 18.423], [8.916, 3.167, 22.563], [1.921, 0.726, 22.513], [0.174, 2.018, 22.141], [0.177, 0.764, 20.558], [9.265, 3.557, 17.107], [8.929, 9.856, 21.044], [8.927, 0.728, 22.515], [0.173, 3.491, 20.755], [3.674, 7.266, 22.14], [5.457, 9.978, 18.896], [5.787, 7.138, 18.182], [5.424, 8.416, 22.567], [7.225, 5.766, 18.395], [5.42, 0.726, 22.5], [3.913, 6.265, 14.709], [7.182, 0.759, 20.557], [1.925, 4.604, 21.036], [9.018, 4.629, 18.918], [1.924, 5.251, 18.872], [0.922, 7.984, 18.217], [5.032, 3.475, 16.868], [3.49, 7.926, 17.757], [8.92, 4.602, 21.038], [7.16, 6.013, 20.558], [1.97, 9.003, 16.861], [3.858, 0.944, 18.392], [0.414, 2.542, 17.576], [5.417, 4.606, 21.04], [1.927, 3.168, 22.564], [5.286, 4.688, 18.885], [1.924, 8.418, 22.566], [7.492, 9.806, 16.723], [1.756, 7.153, 15.819], [4.061, 2.786, 15.136], [7.179, 8.737, 20.755], [3.492, 2.756, 17.895], [5.42, 5.974, 22.518], [-0.016, 5.322, 16.606], [3.662, 0.757, 20.552], [1.923, 4.892, 14.729], [5.425, 9.848, 21.036], [5.417, 3.166, 22.564], [5.026, 6.473, 11.822], [3.676, 8.733, 20.747], [8.952, 10.082, 19.028], [3.669, 2.017, 22.134], [2.546, 3.104, 13.892], [3.672, 3.481, 20.739], [1.934, 10.511, 18.592], [7.174, 7.266, 22.142], [0.177, 8.737, 20.745], [0.179, 6.014, 20.553], [7.167, 3.486, 20.745], [0.008, 0.825, 18.394], [0.177, 7.27, 22.136], [1.926, 9.854, 21.038], [3.679, 6.01, 20.556], [5.287, 8.666, 17.082], [-0.123, 10.022, 16.774], [4.996, 7.783, 15.358], [7.17, 2.02, 22.136], [8.93, 8.416, 22.567], [3.38, 4.443, 12.546], [3.856, 10.208, 16.798], [4.654, 0.304, 14.41], [8.195, 4.743, 13.209], [5.584, 0.875, 11.004], [2.038, 5.847, 10.764], [5.379, 5.124, 13.853], [4.073, 5.313, 16.549]]}, "run_times": ["melt and quench of 2 cells with the learned potential PET-MAD, 64 runs (150 atoms): 1,851 to 4,333 s each on 4 vCPUs (AMD EPYC, Intel Xeon).", "r²SCAN relaxation, 127 runs (150 atoms): 107 to 1,980 s each on 16 vCPUs (AMD EPYC, Intel Xeon).", "HSE06 single point, 4 runs (150 atoms): 478 to 861 s each on 16 vCPUs (AMD EPYC, Intel Xeon)."]}